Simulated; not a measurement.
{"material": "Pnma IrGe(001) on Fm-3m Cu(100)", "family": "joints between two conductors", "design": {"substrate": "Cu", "film": "IrGe", "fit": 1}, "method": "One abrupt interface between two stoichiometric slabs in vacuum, at 0 K, with the film strained to the substrate. Indices are on the axes of each space group's standard setting. Each crystal was relaxed beforehand in r²SCAN+rVV10 in VASP. The learned potential PET-MAD ranked its faces and endings, and with D3 chose the arrangement, and but for magnetic metals and some other magnets set the film's thinning and inner displacements and each slab's far face, which DFT holds as they are. r²SCAN+rVV10 in our DFT code (PAW, 480 eV, dipole correction) relaxed up to 6 Å on each side of the interface, and the same atoms of each slab alone, for up to three pairs of endings. The values are those of the pair with the highest work of separation less the cost of its two cuts, which is the potential's less what the bare slabs gain in DFT.", "check_against_measurements": {"summary": "The works were compared with published values for 30 pairs. The 6 pairs of solid elements, whose values rest on estimated surface energies, were 0.27 J/m² off (root mean square), but the 24 of a metal on a carbide, nitride or boride, mostly measured as liquid drops and then raised by 28% (the median by which the solid metals' calculated surface energies exceed their liquids' measured surface tensions), were 1.3 J/m² too high on average, and their differences hardly beat predicting none (1.15 against 1.26 J/m²). The work functions of 41 faces, nearly all of elements, were 0.31 eV off, and 0.11 eV too low on average. Works between other compounds, and the distance, are unchecked. About a fifth of the library was added after this comparison: most of its magnets, ordered alloys and semimetals, every crystal of over 24 atoms, and those with Pr, Nd or a noble gas.", "properties": {"work of separation": {"bar": "missed, with an error in a change of 1.18 J/m², against a bar of 0.45 and 1.44 for predicting no change", "least_change_taken_as_resolved": "1.45 J/m²"}, "contact potential": {"bar": "missed, with an error in a change of 0.41 eV, against a bar of 0.30 and 0.82 for predicting no change", "least_change_taken_as_resolved": "0.45 eV"}}}, "warnings": ["Nothing tests how far the two crystals would react in time, or whether this interface could be grown. Other faces, endings or oxygen contents can give very different values."], "substrate": {"formula": "Cu", "space_group": "Fm-3m", "lattice_lengths_A": [3.569, 3.569, 3.569], "face": "(100)", "cells_in_the_ending": 1, "outer_planes_before_relaxing": "Cu, Cu at 1.8 Å", "bare_work_function_eV": 4.65}, "film": {"formula": "IrGe", "space_group": "Pnma", "lattice_lengths_A": [5.56, 3.551, 6.255], "face": "(001)", "cells_in_the_ending": 1, "outer_planes_before_relaxing": "Ge, Ir at 0.8 Å, Ir at 1.3 Å, Ge at 2.2 Å", "on_the_relaxed_bare_face": "each element's outermost atom lies at a depth of 0.0 Å for Ge and 0.7 Å for Ir", "note": "The lattice lengths are the unstrained crystal's, and the bare levels the strained film's.", "bare_work_function_eV": 4.71}, "fit": "2 cells of IrGe(001) on 6 of Cu(100), with [010] along [001], in 38.2 Å² and 74 atoms; the film is strained by +0.5% and −3.7% in the plane and +1.7% along its normal", "values": {"work_of_separation_J_per_m2": 2.79, "shortest_distance_across_A": 2.25, "contact_potential_eV": 0.06}, "standard_errors": {}, "definitions": {"work_of_separation_J_per_m2": "The energy to part the interface into two relaxed slabs, with the film still strained.", "shortest_distance_across_A": "The shortest distance between an atom of the substrate and one of the film.", "contact_potential_eV": "The film's work function less the substrate's, on the bare faces that join."}, "search": ["the learned potential PET-MAD, with D3's dispersion, relaxed 32 placings, and has a work of separation of 3.04 J/m² for this one", "IrGe ends, before relaxing and in one cell of its face, in Ge, Ir at 0.8 Å, Ir at 1.3 Å, Ge at 2.2 Å"], "other_endings": [], "bonding": "shortest distance across 2.25 Å (Ge–Cu, the film's atom first); contacts within 1.17 times their covalent radii and 0.7 Å of both atoms' shortest: Ge–Cu 18.3 per nm² at 2.25–2.85 Å, Ir–Cu 23.5 per nm² at 2.53–2.99 Å", "structure": {"cell_A": [[2.524, 2.524, 0.0], [-7.572, 7.572, 0.0], [0.0, 0.0, 38.4]], "symbols": "Cu Cu Cu Cu Cu Cu Cu Cu Cu Cu Cu Cu Cu Cu Cu Cu Cu Cu Cu Cu Cu Cu Cu Cu Cu Cu Cu Cu Cu Cu Cu Cu Cu Cu Cu Cu Cu Cu Cu Cu Cu Cu Ge Ir Ir Ge Ge Ir Ir Ge Ge Ir Ir Ge Ge Ir Ir Ge Ge Ir Ir Ge Ge Ir Ir Ge Ge Ir Ir Ge Ge Ir Ir Ge", "substrate_atoms": 42, "positions_from_the_learned_potential_A": [[-2.52, 7.57, 7.4], [-3.79, 6.31, 9.12], [-5.05, 5.05, 10.89], [-3.79, 6.31, 12.65], [-2.48, 7.53, 14.39], [-3.72, 6.25, 16.1], [-2.61, 7.65, 17.8], [-5.05, 7.57, 7.4], [-3.79, 8.83, 9.12], [-5.05, 7.57, 10.89], [-6.31, 6.31, 12.65], [-5.04, 7.57, 14.35], [-6.34, 6.34, 15.98], [-5.08, 7.61, 17.53], [0.0, 5.05, 7.4], [-1.26, 3.78, 9.12], [-2.52, 2.52, 10.89], [-1.26, 3.79, 12.65], [0.0, 5.04, 14.48], [-1.27, 3.79, 16.31], [-0.02, 5.06, 18.06], [-2.52, 5.05, 7.4], [-1.26, 6.31, 9.12], [-2.52, 5.05, 10.89], [-1.26, 6.31, 12.65], [-2.48, 5.0, 14.42], [-3.76, 3.76, 16.29], [-2.62, 5.15, 18.29], [-5.05, 10.09, 7.4], [-6.31, 8.83, 9.12], [0.0, 0.0, 10.89], [1.26, 1.26, 12.65], [2.48, 2.57, 14.36], [1.21, 1.31, 16.07], [-4.91, 9.95, 18.16], [0.0, 2.52, 7.4], [1.26, 3.78, 9.12], [0.0, 2.52, 10.89], [-1.26, 1.26, 12.65], [-0.05, 2.57, 14.42], [1.27, 3.77, 16.27], [0.18, 2.34, 17.99], [-4.97, 10.0, 31.0], [0.21, 2.3, 30.27], [-5.44, 7.96, 29.81], [-3.05, 8.08, 28.97], [0.94, 1.56, 28.0], [-4.22, 9.24, 27.16], [-2.32, 7.35, 26.64], [-4.76, 7.26, 25.8], [-4.93, 9.97, 24.81], [0.21, 2.3, 23.95], [-5.48, 8.0, 23.43], [-3.07, 8.11, 22.63], [0.92, 1.6, 21.58], [-4.24, 9.27, 20.78], [-2.26, 7.29, 20.28], [-4.64, 7.15, 19.7], [-1.18, 6.22, 31.0], [-3.58, 6.09, 30.27], [-1.66, 4.17, 29.81], [0.74, 4.3, 28.97], [-2.85, 5.35, 28.0], [-0.43, 5.46, 27.16], [1.47, 3.56, 26.64], [-0.97, 3.47, 25.8], [-1.14, 6.18, 24.81], [-3.59, 6.1, 23.98], [-1.68, 4.2, 23.48], [0.76, 4.28, 22.62], [-2.86, 5.37, 21.71], [-0.44, 5.47, 20.89], [1.47, 3.57, 20.15], [-1.01, 3.52, 19.65]], "relaxed_positions_A": [[-2.52, 7.57, 7.4], [-3.79, 6.31, 9.12], [-5.05, 5.05, 10.89], [-3.79, 6.31, 12.65], [-2.47, 7.52, 14.41], [-3.7, 6.22, 16.13], [-2.59, 7.64, 17.85], [-5.05, 7.57, 7.4], [-3.79, 8.83, 9.12], [-5.05, 7.57, 10.89], [-6.31, 6.31, 12.65], [-5.04, 7.56, 14.36], [-6.33, 6.33, 16.0], [-5.06, 7.58, 17.54], [0.0, 5.05, 7.4], [-1.26, 3.78, 9.12], [-2.52, 2.52, 10.89], [-1.26, 3.79, 12.65], [0.01, 5.04, 14.48], [-1.25, 3.77, 16.32], [0.0, 5.04, 18.08], [-2.52, 5.05, 7.4], [-1.26, 6.31, 9.12], [-2.52, 5.05, 10.89], [-1.26, 6.31, 12.65], [-2.48, 5.0, 14.43], [-3.75, 3.75, 16.32], [-2.6, 5.12, 18.37], [-5.05, 10.09, 7.4], [-6.31, 8.83, 9.12], [0.0, 0.0, 10.89], [1.26, 1.26, 12.65], [2.49, 2.56, 14.37], [1.22, 1.3, 16.09], [-4.89, 9.93, 18.22], [0.0, 2.52, 7.4], [1.26, 3.78, 9.12], [0.0, 2.52, 10.89], [-1.26, 1.26, 12.65], [-0.04, 2.56, 14.43], [1.28, 3.76, 16.28], [0.19, 2.33, 18.02], [-5.03, 10.06, 31.03], [0.16, 2.36, 30.3], [-5.5, 8.01, 29.84], [-3.1, 8.14, 28.99], [0.89, 1.62, 28.02], [-4.27, 9.3, 27.18], [-2.37, 7.4, 26.66], [-4.81, 7.32, 25.83], [-4.98, 10.02, 24.83], [0.16, 2.36, 23.98], [-5.52, 8.04, 23.47], [-3.11, 8.15, 22.66], [0.88, 1.63, 21.63], [-4.28, 9.32, 20.82], [-2.3, 7.34, 20.35], [-4.69, 7.21, 19.72], [-1.24, 6.27, 31.03], [-3.63, 6.14, 30.3], [-1.71, 4.22, 29.84], [0.68, 4.35, 28.99], [-2.9, 5.4, 28.02], [-0.49, 5.51, 27.18], [1.41, 3.62, 26.66], [-1.03, 3.53, 25.83], [-1.19, 6.24, 24.83], [-3.63, 6.15, 24.02], [-1.72, 4.24, 23.5], [0.71, 4.33, 22.63], [-2.9, 5.42, 21.75], [-0.49, 5.53, 20.86], [1.45, 3.59, 20.18], [-1.0, 3.51, 19.69]], "largest_force_eV_per_A": 0.034}, "run_times": ["structure search with the learned potential PET-MAD and D3 (74 atoms): 125 s on 16 vCPUs (AMD EPYC).", "r²SCAN+rVV10 relaxation of a slab in our DFT code, 3 runs (32 to 74 atoms): 26 to 197 s each on 16 vCPUs (AMD EPYC).", "r²SCAN+rVV10 single point of a slab in our DFT code, 3 runs (32 to 74 atoms): 43 to 340 s each on 16 vCPUs (AMD EPYC, Intel Xeon)."]}